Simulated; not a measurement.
{"formula": "LaIrAsO", "space_group": "P4/nmm", "property": "relaxed structure and formation energy", "method": {"name": "r²SCAN", "program": "our DFT code", "known_error": "On compounds other than oxides and halides in our tests, it missed measured formation enthalpies by 0.06 eV per atom and volumes by 1.6% on average. Its competing phases and elements may have used any of our builds. Put on one zero, their energies agreed within 0.13 meV per atom in nine of ten, but about one magnetic run in fifty ended in another state."}, "notes": ["A learned potential took the relaxation's first steps, and DFT finished it. No distortion of lower symmetry was looked for, except any that an order of spins or orbitals brings, so the crystal may be unstable against one.", "The values with spin–orbit coupling rest on a further run, with no atom moved. All the others leave it out. In our tests on six compounds, our DFT code and VASP differed by 0.01 eV per atom on average in the coupling's effect on the formation energy.", "The hull is built from a list of measured and predicted phases of these elements, in the same method. Most of those were relaxed by a learned potential and then loosely by DFT, which in a few left the potential's cell as it was.", "In our tests the cohesive energies of 22 transition metals missed by 0.4 eV per atom on average, and a compound carries its elements' errors in proportion.", "The states at the Fermi level are averaged over about 0.1 eV.", "The formation energy is relative to double hcp La, fcc Ir, black As (not its usual form) and O₂ molecules.", "Our list of phases has no other structure of this formula, so none was compared."], "values": {"formation_energy_eV_per_atom": -2.051, "energy_above_hull_meV_per_atom": 0, "cohesive_energy_eV_per_atom": 6.24, "band_gap_eV": 0.0, "states_at_fermi_level_per_eV_per_atom": 0.28, "unenhanced_sommerfeld_coefficient_mJ_per_K2_per_mol_of_atoms": 0.67, "density_g_per_cm3": 9.65, "volume_Å3_per_atom": 18.16, "magnetic_order": "none", "formation_energy_with_spin_orbit_eV_per_atom": -2.039, "band_gap_with_spin_orbit_eV": 0.0, "states_at_fermi_level_with_spin_orbit_per_eV_per_atom": 0.31, "dimensions_of_bonding": 3, "is_polar": false, "nearest_neighbours_Å": {"La–O": 2.38, "Ir–As": 2.46}, "neighbours": {"La": "4 O at 2.38 Å and 4 As at 3.38 Å", "Ir": "4 As at 2.46 Å and 4 Ir at 2.89 Å [IrAs₄ tetrahedron]", "As": "4 Ir at 2.46 Å and 4 La at 3.38 Å", "O": "4 La at 2.38 Å"}, "shortest_distances_of_other_pairs_Å": {"La–Ir": 3.74, "La–La": 3.78}, "lowest_mixture_of_other_formulas": [{"formula": "La2O3", "space_group": "P-3m1", "share_of_atoms": 0.417, "formation_energy_eV_per_atom": -3.683, "structure_is_from": "the Materials Project"}, {"formula": "IrAs2", "space_group": "P2_1/c", "share_of_atoms": 0.25, "formation_energy_eV_per_atom": -0.555, "structure_is_from": "the Materials Project"}, {"formula": "LaAs", "space_group": "Fm-3m", "share_of_atoms": 0.167, "formation_energy_eV_per_atom": -1.838, "structure_is_from": "the Materials Project"}, {"formula": "Ir", "share_of_atoms": 0.167}], "energy_above_that_mixture_meV_per_atom": -72}, "structure": {"origin_choice": 2, "cell": {"a": 4.086, "c": 8.701}, "sites": [["La", "2c", 0.25, 0.25, 0.3598], ["Ir", "2a", 0.75, 0.25, 0], ["As", "2c", 0.25, 0.25, 0.8415], ["O", "2b", 0.75, 0.25, 0.5]], "relaxed_in": "r²SCAN", "before_relaxation": {"source": "a calculated one from the Alexandria database", "space_group": "P4/nmm", "origin_choice": 2, "cell": {"a": 4.122, "c": 8.657}, "sites": [["La", "2c", 0.25, 0.25, 0.3604], ["Ir", "2a", 0.75, 0.25, 0], ["As", "2c", 0.25, 0.25, 0.8389], ["O", "2b", 0.75, 0.25, 0.5]]}}, "notes_on_the_results": {"notes": ["Through its 4 As and 4 O, La shares faces with 4 La, edges with 4 La and 4 Ir, and corners with 4 La and 8 Ir. Through its 4 As, Ir shares edges with 4 La and 4 Ir, and corners with 8 La and 4 Ir (Ir–As–Ir 112°).", "The relaxed crystal is itself among the listed phases, one from Alexandria.", "No lower state came from starting with parallel spins."]}, "run_times": {"relaxation_and_ground_state": ["The learned potential PET-MAD, first guess at the structure, which DFT may not use (8 atoms): 10 s on 4 vCPUs (Intel Xeon).", "Our DFT code, r²SCAN single point, 5 runs (8 atoms): from 12 s (64 k-points, spin-polarised) to 24 s (576 k-points) on 4 vCPUs (AMD EPYC), summing to 80 s.", "Our DFT code, r²SCAN relaxation (8 atoms, 294 k-points, 5 steps): 23 s on 4 vCPUs (AMD EPYC).", "Our DFT code, r²SCAN relaxation (8 atoms, 576 k-points, 6 steps): 12 s on 16 vCPUs (AMD EPYC).", "Our DFT code, r²SCAN single point with band energies (8 atoms, 294 k-points, bands at 160 k-points): 21 s on 4 vCPUs (AMD EPYC).", "Our DFT code, r²SCAN single point with density of states (8 atoms, 128 k-points, 1,024-point k-mesh for the density of states): 13 s on 4 vCPUs (AMD EPYC).", "Our DFT code, r²SCAN+SOC single point with density of states (8 atoms, 128 k-points, 1,024-point k-mesh for the density of states): 23 s on 16 vCPUs (AMD EPYC).", "Together these used 19 vCPU-minutes."]}}